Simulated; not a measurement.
{"formula": "Y2MnPt9", "space_group": "P4/mmm", "property": "orbital make-up of the electronic states", "method": {"name": "r²SCAN, with Löwdin's projections of the states", "program": "our DFT code", "known_error": "In our tests on 61 crystals, our DFT code and VASP agreed within 0.05 eV on a centre and 1 point on a share nine times in ten, but another choice of orbitals often changes a share by 10 to 60% of itself, and typically moves a centre by 0.1 eV, or by 0.3 for an early metal's d and 0.7 for a metal's p."}, "notes": ["Our DFT code projects the states on free atoms' orbitals, made orthogonal by Löwdin's method, and our own script averages over energy, so counts and shares are approximate.", "A shell's centre is the mean energy of the middle 80% of its filled states, over all its element's atoms, and its marks are the means around their 10% and 90% points. Its count includes its share of the bonds, so a formally empty shell has one too.", "Energies are from the Fermi level, and states are counted down to −12 eV, or −17 for Y 4d. A shell may have gaps between its marks, so its centre is a mean and needn't be a level. Weight in a distant band can pull a mark far out, and the centre too.", "Densities of states are of both spins, and are converged to about 5%, except beside narrow peaks and in dips. Those at the Fermi level are averaged over about 0.1 eV, so beside a steep edge they take in its tail.", "The rest of the states lies in shells that aren't named, such as most elements' outer s, or in no orbital, as between the atoms. Most metals' empty p shells aren't projected on, so their neighbours' counts and shares take in part of that weight.", "The d shell of Y is wide enough to take in part of the neighbours' states, so its weight in the filled states and at the Fermi level can be too high.", "These states are calculated without spin–orbit coupling, which would split Pt 5d.", "The remaining notes are on the crystal's structure and ground state.", "r²SCAN can give a metal moments that are too large, or that the real one lacks, and can choose the wrong order."], "caution": "The crystal's structure or ground state is in some doubt; see the notes after the results.", "values": {"filled_shells": {"Y 4d": {"electrons_per_atom": 2.2, "centre_eV": -3.41, "lower_mark_eV": -5.7, "upper_mark_eV": -0.7}, "Mn 3d": {"electrons_per_atom": 5.4, "centre_eV": -2.83, "lower_mark_eV": -5.1, "upper_mark_eV": -1.0}, "Pt 5d": {"electrons_per_atom": 9.0, "centre_eV": -3.15, "lower_mark_eV": -5.3, "upper_mark_eV": -1.0}}, "states_at_the_fermi_level_per_eV_per_atom": 0.78, "mean_states_per_eV_per_atom_in_ranges_from_the_fermi_level": {"−1.5 to 0 eV": 0.93, "−0.3 to 0 eV": 0.9, "0 to 0.3 eV": 0.61, "0 to 1.5 eV": 0.22}, "shares_at_the_fermi_level_percent": {"Pt 5d": 77, "Y 4d": 6, "Mn 3d": 3, "the rest": 14}, "states_at_the_fermi_level_per_eV_per_atom_of_its_element": {"Y 4d": 0.3, "Mn 3d": 0.29, "Pt 5d": 0.8}}, "structure": {"cell": {"a": 4.045, "c": 12.086}, "sites": [["Y", "2g", 0, 0, 0.3282], ["Mn", "1a", 0, 0, 0], ["Pt", "1c", 0.5, 0.5, 0], ["Pt", "2e", 0, 0.5, 0.5], ["Pt", "2h", 0.5, 0.5, 0.328], ["Pt", "4i", 0, 0.5, 0.155]], "relaxed_in": "r²SCAN", "starting_structure": "a calculated one from the Alexandria database"}, "ground_state": {"method": "r²SCAN", "program": "our DFT code", "energy_above_hull_meV_per_atom": 21, "magnetic_order": "ferromagnetic", "kind_of_order_is_decided_in_this_method": false}, "notes_on_the_results": {"notes": ["Within 1.5 eV of the Fermi level the density of states, per eV and atom and averaged over about 0.1 eV, is highest (1.20) at the lower end of that range. Within 1.5 eV of the Fermi level it is lowest (0.042) at +1.10 eV.", "The remaining notes are on the crystal's structure and ground state.", "The magnetic order is undecided, since the lowest states are too close to rank with confidence."]}, "run_times": {"this_property": ["Our DFT code, r²SCAN single point with density of states (12 atoms, 243 k-points, 1,536-point k-mesh for the density of states, spin-polarised): 60 s on 16 vCPUs (AMD EPYC)."]}}